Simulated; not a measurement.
{"formula": "PrC6N9", "space_group": "Cmcm", "property": "relaxed structure and formation energy", "method": {"name": "r²SCAN", "program": "our DFT code", "known_error": "On compounds of trivalent lanthanides with 4f in the core in our tests, it missed measured volumes by 1.5% and five formation enthalpies by 0.1 eV per atom on average. Its competing phases and elements may have used any of our builds. Put on one zero, their energies agreed within 0.13 meV per atom in nine of ten, but about one magnetic run in fifty ended in another state."}, "notes": ["A learned potential took the relaxation's first steps, and DFT finished it. No distortion of lower symmetry was looked for, except any that an order of spins or orbitals brings, so the crystal may be unstable against one.", "The hull is built from a list of measured and predicted phases of these elements, in the same method. Most of those were relaxed by a learned potential and then loosely by DFT, which in a few left the potential's cell as it was.", "A label such as C1 counts that element's sites, in the structure's order.", "The formation energy is relative to double hcp Pr, graphite and N₂ molecules.", "Our list of phases has no other structure of this formula, so none was compared.", "Pr is calculated as trivalent, with its 4f electrons held in the core, so their moment and levels are left out. Its PAW file is pslibrary's, regenerated with an added f projector that was set by agreement with VASP.", "Holding 4f in the core leaves false steps in formation energy from one lanthanide to the next. The energy above the hull mostly cancels these steps. A frozen 4f shell overstates the lanthanides' contraction. In our r²SCAN tests against measured cells, insulators' volumes were typically 2% too large with Pr or Nd and 1 to 2% too small with Dy to Tm, against 0.5% too large with Y, La or Lu.", "The gap in r²SCAN is usually too narrow, but the 4f levels that are left out, above all Pr's and Tb's, can really lie inside a wide gap, and make the real one narrower still."], "values": {"formation_energy_eV_per_atom": -0.028, "energy_above_hull_meV_per_atom": 277, "band_gap_eV": 4.01, "gap_is_direct": true, "least_direct_gap_eV": 4.01, "density_g_per_cm3": 2.38, "volume_Å3_per_atom": 14.79, "magnetic_order_without_4f_moments": "none", "dimensions_of_bonding": 3, "is_polar": false, "nearest_neighbours_Å": {"C–N": 1.16, "Pr–N": 2.54}, "neighbours": {"Pr": "9 N at 2.54 to 2.87 Å", "C1 and C2": "2 N at 1.16 to 1.30 Å (175 to 177° apart)", "N1 and N2": "2 C at 1.30 Å (119 to 120° apart) and 1 Pr at 2.82 to 2.87 Å", "N3 and N4": "1 C at 1.16 Å and 1 Pr at 2.54 to 2.55 Å"}, "lowest_mixture_of_other_formulas": [{"formula": "N2", "space_group": "Pa-3", "share_of_atoms": 0.375, "formation_energy_eV_per_atom": -0.016, "structure_is_from": "the Materials Project"}, {"formula": "Pr2(CN2)3", "space_group": "C2/m", "share_of_atoms": 0.344, "formation_energy_eV_per_atom": -0.87, "structure_is_by_analogy": true}, {"formula": "C", "share_of_atoms": 0.281}], "energy_above_that_mixture_meV_per_atom": 277}, "measured": ["Measured: volume 14.39 Å³/atom (diffraction)."], "structure": {"cell": {"a": 7.902, "b": 11.626, "c": 10.304}, "sites": [["Pr", "4c", 0, 0.2138, 0.25], ["C", "8g", 0.1417, 0.9146, 0.25], ["C", "16h", 0.1427, 0.3554, 0.5493], ["N", "4c", 0, 0.9714, 0.25], ["N", "8f", 0, 0.3416, 0.0113], ["N", "8g", 0.2271, 0.3691, 0.25], ["N", "16h", 0.2234, 0.1357, 0.0956]], "relaxed_in": "r²SCAN", "before_relaxation": {"source": "a calculated one from the Materials Project", "space_group": "Cmcm", "cell": {"a": 7.908, "b": 11.604, "c": 10.278}, "sites": [["Pr", "4c", 0, 0.215, 0.25], ["C", "8g", 0.1419, 0.9159, 0.25], ["C", "16h", 0.1428, 0.3552, 0.5498], ["N", "4c", 0, 0.9724, 0.25], ["N", "8f", 0, 0.3415, 0.0107], ["N", "8g", 0.2261, 0.3707, 0.25], ["N", "16h", 0.2229, 0.136, 0.0962]]}}, "notes_on_the_results": {"notes": ["The relaxed crystal is itself among the listed phases, one from the Materials Project, and the Materials Project or the COD lists a sample in its space group.", "No moments survive from a start with parallel spins.", "The band gap is direct, at Γ. The valence bands are as high at a point near k = (0, 0.43, 0), to within 0.01 eV. Here k is in the reciprocal axes of the conventional cell."]}, "run_times": {"relaxation_and_ground_state": ["The learned potential PET-OMat, first guess at the structure, which DFT may not use (32 atoms): 15 s on 4 vCPUs (AMD EPYC).", "Our DFT code, r²SCAN single point (32 atoms, 24 k-points, spin-polarised): 53 s on 4 vCPUs (Intel Xeon).", "Our DFT code, r²SCAN single point (32 atoms, 96 k-points): 12 s on 16 vCPUs (Intel Xeon).", "Our DFT code, r²SCAN relaxation (32 atoms, 24 k-points, 7 steps): 16 s on 16 vCPUs (Intel Xeon).", "Our DFT code, r²SCAN single point with band energies, 2 runs (32 atoms, 24 k-points): 9 s (bands at 12 k-points) and 14 s (bands at 45 k-points) on 16 vCPUs (Intel Xeon).", "Together these used 18 vCPU-minutes."]}}